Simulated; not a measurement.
{"material": "amorphous SiO₂/largely crystalline HfO₂ with an oxide layer of 75% Dy and 25% Zr", "family": "dipole layers between amorphous silica and largely crystalline hafnia", "design": {"dopant": "Dy", "codopant": "Zr", "share": 25}, "added_cations_1e14_per_cm2": {"Dy": 5.44, "Zr": 1.81}, "method": "Learned potentials made this structure. NEP89 quenched the two films, and PET-MAD relaxed them, and then, with every mass set to 25 u, melted the middle of the stack at 5000 K, held it at 3200 K for 4.5 ps, cooled it to 1400 K in 9 ps and then to 100 K, and relaxed it. r²SCAN in our DFT code at 500 eV (PAW, Γ point, dipole correction) then relaxed it for up to 12 steps, towards 0.12 eV/Å. Atoms tagged 0 stayed where the potentials put them, and those tagged 2 moved as one body. The undoped stacks' and crystalline oxides' values were calculated beforehand in our DFT code, with the same PAW files. A threshold shift is the vacuum step of a blank, which is the same stack with a layer of HfO₂, less this stack's. The learned potential is poor for open 4f shells, so it melted Y in place of Dy, and only the DFT relaxation tells the two apart. There Dy is trivalent, with its 4f electrons held in the core, so their levels are left out of the gap.", "check_against_measurements": "This method missed its check: for six elements, differences between mean shifts were 0.32 V off, where 0.25 was allowed and predicting no change gives 0.44. That supports a large change's direction, and not its size. The other quantities are unchecked. Measured with Dy alone, in other stacks: about −0.25 V from a 1 nm cap, of which an unknown share reached the interface (Van Elshocht et al., Journal of Vacuum Science and Technology B 27, 209, 2009). No measured shift was compared for Zr.", "limits": "There is no silicon channel, gate metal or fixed charge, and the layer was put at the interface by hand. The potentials have no explicit long-range electrostatics. PET-MAD's energies favour large dipoles more than r²SCAN's do, so it probably exaggerates differences between layers. The slab's free faces can set its gap. The melt's height is fixed by an assumed volume for each oxide, which the added thickness mostly repeats.", "note": "This is one small glass. Its step scatters from glass to glass by 0.6 to 1.2 V, depending on the layer, so only the mean of many is a prediction. A state's shares are as our DFT code divides it among the atoms, and another division would give other shares.", "caution": "Some of these results are doubtful; see the notes after them.", "zero_of_the_shifts": "The blank only adds HfO₂ to HfO₂, which should shift nothing, yet its vacuum step lies 0.26 ± 0.05 V from that of the stack with no layer, for an unknown cause. So the zero of these shifts is unsure by about that much, and those from the blank were mostly more negative than the measured ones.", "threshold_shift_of_all_cells_V": {"mean": -0.361, "standard_error": 0.074, "cells": 127, "mean_from_the_stack_with_no_layer": -0.1}, "r2SCAN": {"vacuum_step_hafnia_less_silica_eV": -0.916, "slab_gap_eV": 4.246, "highest_filled_state_shares": {"Si": 0.0, "O": 0.94, "Hf": 0.04, "Dy": 0.02, "Zr": 0.0}, "lowest_empty_state_shares": {"Si": 0.02, "O": 0.32, "Hf": 0.0, "Dy": 0.05, "Zr": 0.61}, "threshold_shift_V": -0.624, "largest_force_left_eV_per_angstrom": 0.12, "dopants": {"Dy": {"effective_coordination_number": 4.85, "oxygen_bond_angstrom": 2.251, "share_of_its_oxygens_on_Si": 0.46, "share_of_its_oxygens_on_Hf": 0.62}, "Zr": {"effective_coordination_number": 4.46, "oxygen_bond_angstrom": 2.05, "share_of_its_oxygens_on_Si": 0.89, "share_of_its_oxygens_on_Hf": 0.0}}, "Si_O_Si_bridges": 39, "oxygens_on_one_Si": 18, "O_O_bonds": 0}, "structure_from_the_learned_potentials": {"cell_angstrom": [10.5, 10.5, 30.0], "elements": "Si O Si O O O O Si Si Si O Si Si O O O O O Si O O O Si Si O O Si O O Si Si O Si O O O O O Si O O Si O O O O O Si Si O O O O Si Si O O O O O O Si Si O O O O Si O Si O O O Hf Hf O Hf Hf O Hf Hf O O O O O O O O O Hf Hf Hf O O O O O O O Hf Hf Hf Hf O O O O Hf O O O Hf O O Hf O O O O O Hf O O O O O Hf O O O O Hf O Hf Hf Hf Hf O O O O O Hf O Dy O Dy Dy O O Zr O Dy O Dy O O O Dy O Zr O O O", "tags": "111110010000110110011101010101100001001110000101001011000001110010111011222111211211211111222111121211121212111112122212112122121112111112111221111111111111111111111", "positions_angstrom": [[7.275, 6.895, 10.233], [0.595, 0.353, 12.694], [0.884, 3.669, 11.006], [3.856, 1.525, 13.51], [7.074, 0.422, 9.887], [4.228, 0.771, 6.364], [3.615, 0.023, 8.719], [10.269, 6.442, 10.476], [8.544, 1.323, 6.48], [1.654, 8.799, 6.984], [7.317, 7.693, 6.461], [6.32, 3.353, 6.516], [8.779, 3.68, 14.375], [7.04, 3.303, 10.632], [10.498, 6.438, 8.905], [6.3, 6.175, 11.325], [6.756, 8.432, 10.429], [3.289, 8.769, 6.815], [4.272, 9.977, 7.334], [8.973, 2.387, 15.373], [3.813, 4.214, 14.21], [1.634, 6.318, 13.425], [1.027, 1.058, 6.196], [5.762, 3.108, 9.567], [3.034, 5.487, 8.381], [5.001, 1.853, 10.293], [7.544, 6.204, 7.104], [9.867, 10.245, 15.739], [8.376, 9.32, 8.344], [5.868, 0.622, 10.94], [6.992, 2.784, 12.177], [3.107, 3.1, 7.49], [0.102, 6.146, 7.326], [7.594, 2.522, 5.932], [7.888, 10.376, 6.064], [10.443, 4.977, 11.111], [9.104, 5.886, 6.797], [1.35, 9.315, 8.526], [4.645, 2.799, 14.137], [9.666, 10.498, 10.395], [0.833, 7.431, 11.203], [2.081, 4.222, 8.025], [1.308, 1.248, 7.801], [0.946, 4.78, 7.018], [2.177, 1.953, 5.417], [10.383, 2.371, 10.965], [8.712, 1.345, 8.124], [7.258, 8.286, 14.348], [7.343, 9.203, 7.064], [6.665, 4.953, 6.524], [7.727, 4.805, 14.781], [1.139, 9.95, 5.937], [4.826, 10.041, 11.542], [3.888, 5.746, 9.726], [8.544, 0.18, 9.248], [5.803, 9.532, 7.456], [6.145, 2.661, 7.995], [0.892, 7.412, 6.676], [7.179, 6.339, 8.683], [8.786, 6.902, 10.787], [1.56, 3.702, 9.505], [0.307, 0.847, 11.174], [2.012, 0.276, 8.912], [4.918, 3.121, 5.679], [3.038, 5.843, 11.181], [10.025, 1.533, 5.835], [1.784, 0.6, 10.481], [2.152, 6.951, 12.03], [4.868, 4.437, 9.711], [3.613, 2.255, 6.19], [4.452, 7.24, 9.683], [1.73, 3.522, 12.365], [2.066, 9.704, 22.734], [9.072, 8.032, 23.864], [0.332, 5.596, 22.256], [0.364, 6.378, 20.204], [9.075, 2.7, 21.648], [9.068, 2.36, 17.481], [9.081, 4.606, 22.761], [1.76, 4.252, 14.302], [5.463, 8.092, 20.196], [7.322, 6.787, 23.992], [7.327, 1.073, 17.613], [7.352, 1.119, 21.452], [5.57, 1.64, 23.438], [1.956, 1.876, 19.711], [7.354, 8.911, 20.439], [1.073, 5.533, 15.858], [4.56, 6.016, 16.246], [5.494, 9.922, 19.046], [3.813, 0.305, 23.271], [7.314, 0.304, 23.283], [5.569, 8.041, 23.858], [3.685, 9.061, 20.51], [3.823, 3.688, 21.227], [2.443, 9.795, 14.697], [9.061, 6.885, 18.249], [3.824, 9.227, 24.574], [9.084, 9.726, 18.814], [9.072, 1.636, 23.454], [0.306, 0.385, 19.569], [1.875, 2.759, 17.648], [3.77, 0.478, 19.478], [3.832, 5.599, 22.254], [3.769, 6.426, 20.273], [2.071, 1.64, 23.436], [5.575, 7.163, 18.468], [2.061, 7.134, 22.057], [3.924, 5.893, 18.078], [3.83, 1.155, 21.422], [9.084, 1.779, 19.588], [5.95, 7.734, 13.529], [2.07, 2.732, 21.652], [5.582, 4.613, 22.751], [2.151, 7.221, 18.18], [0.311, 0.302, 23.281], [5.562, 7.133, 22.052], [3.822, 6.785, 23.995], [3.066, 8.301, 12.269], [0.318, 9.222, 24.583], [7.457, 6.258, 20.322], [7.286, 0.332, 19.546], [7.311, 9.225, 24.583], [2.038, 9.908, 18.739], [2.081, 4.61, 22.753], [0.322, 6.782, 24.001], [7.335, 3.663, 21.213], [7.337, 5.597, 22.254], [0.313, 3.684, 21.238], [8.74, 8.273, 13.633], [5.375, 2.621, 15.576], [5.571, 9.705, 22.722], [5.712, 2.552, 17.59], [0.323, 8.984, 20.465], [0.573, 5.92, 17.72], [9.112, 7.805, 20.099], [5.573, 2.718, 21.623], [2.068, 8.036, 23.863], [3.721, 1.715, 17.768], [0.419, 1.222, 17.641], [0.261, 1.138, 21.47], [9.075, 7.129, 22.056], [9.066, 9.7, 22.737], [2.048, 7.914, 20.105], [7.392, 7.298, 15.674], [8.911, 0.392, 14.039], [2.285, 4.642, 18.188], [10.134, 6.688, 14.486], [1.292, 9.655, 16.518], [5.816, 3.432, 13.093], [7.229, 9.804, 14.95], [5.15, 7.932, 11.461], [8.396, 2.862, 12.982], [8.548, 8.887, 16.812], [0.026, 7.809, 16.393], [5.714, 5.646, 14.554], [10.157, 4.443, 14.05], [10.356, 3.904, 17.797], [6.735, 1.164, 12.248], [7.162, 5.646, 18.259], [1.843, 2.819, 15.677], [2.794, 10.397, 12.971], [5.655, 1.874, 19.639], [7.534, 3.631, 17.595], [5.197, 4.349, 18.361]]}, "structure_after_r2SCAN": {"cell_angstrom": [10.5, 10.5, 30.0], "elements": "Si O Si O O O O Si Si Si O Si Si O O O O O Si O O O Si Si O O Si O O Si Si O Si O O O O O Si O O Si O O O O O Si Si O O O O Si Si O O O O O O Si Si O O O O Si O Si O O O Hf Hf O Hf Hf O Hf Hf O O O O O O O O O Hf Hf Hf O O O O O O O Hf Hf Hf Hf O O O O Hf O O O Hf O O Hf O O O O O Hf O O O O O Hf O O O O Hf O Hf Hf Hf Hf O O O O O Hf O Dy O Dy Dy O O Zr O Dy O Dy O O O Dy O Zr O O O", "tags": "111110010000110110011101010101100001001110000101001011000001110010111011222111211211211111222111121211121212111112122212112122121112111112111221111111111111111111111", "positions_angstrom": [[7.25, 6.896, 10.232], [0.606, 0.45, 12.653], [0.884, 3.685, 10.953], [3.968, 1.732, 13.286], [7.082, 0.446, 9.876], [4.228, 0.771, 6.364], [3.615, 0.023, 8.719], [10.24, 6.457, 10.463], [8.544, 1.323, 6.48], [1.654, 8.799, 6.984], [7.317, 7.693, 6.461], [6.32, 3.353, 6.516], [8.905, 3.913, 14.14], [7.141, 3.396, 10.456], [10.498, 6.438, 8.905], [6.24, 6.244, 11.352], [6.791, 8.456, 10.364], [3.289, 8.769, 6.815], [4.272, 9.977, 7.334], [9.111, 2.63, 15.133], [3.903, 4.431, 13.901], [1.741, 6.532, 13.307], [1.027, 1.058, 6.196], [5.784, 3.19, 9.522], [3.034, 5.487, 8.381], [5.041, 1.963, 10.303], [7.544, 6.204, 7.104], [10.028, 10.5, 15.507], [8.376, 9.32, 8.344], [5.929, 0.753, 10.943], [7.113, 2.947, 12.016], [3.107, 3.1, 7.49], [0.102, 6.146, 7.326], [7.594, 2.522, 5.932], [7.888, 10.376, 6.064], [10.47, 5.001, 11.074], [9.104, 5.886, 6.797], [1.35, 9.315, 8.526], [4.729, 3.02, 13.891], [9.678, 10.506, 10.38], [0.768, 7.512, 11.142], [2.081, 4.222, 8.025], [1.308, 1.248, 7.801], [0.946, 4.78, 7.018], [2.177, 1.953, 5.417], [10.37, 2.397, 10.886], [8.712, 1.345, 8.124], [7.35, 8.492, 14.195], [7.343, 9.203, 7.064], [6.665, 4.953, 6.524], [7.837, 5.037, 14.505], [1.139, 9.95, 5.937], [4.897, 10.173, 11.543], [3.928, 5.827, 9.667], [8.544, 0.18, 9.248], [5.803, 9.532, 7.456], [6.145, 2.661, 7.995], [0.892, 7.412, 6.676], [7.179, 6.339, 8.683], [8.745, 6.835, 10.816], [1.558, 3.685, 9.469], [0.308, 0.886, 11.134], [2.012, 0.276, 8.912], [4.918, 3.121, 5.679], [3.051, 5.984, 11.087], [10.025, 1.533, 5.835], [1.801, 0.641, 10.468], [2.167, 7.126, 11.88], [4.912, 4.523, 9.669], [3.613, 2.255, 6.19], [4.517, 7.308, 9.57], [1.779, 3.536, 12.264], [2.234, 9.999, 22.376], [9.24, 8.328, 23.506], [0.5, 5.891, 21.897], [0.547, 6.654, 19.832], [9.244, 3.002, 21.308], [9.232, 2.667, 17.234], [9.249, 4.902, 22.403], [1.861, 4.468, 14.124], [5.628, 8.367, 19.831], [7.49, 7.083, 23.634], [7.493, 1.39, 17.315], [7.506, 1.425, 21.109], [5.738, 1.936, 23.08], [2.123, 2.156, 19.398], [7.511, 9.209, 20.105], [1.131, 5.734, 15.646], [4.679, 6.259, 15.844], [5.661, 10.218, 18.716], [3.981, 0.6, 22.913], [7.482, 0.6, 22.924], [5.737, 8.336, 23.499], [3.864, 9.359, 20.188], [3.991, 3.993, 20.874], [2.664, 9.956, 14.487], [9.231, 7.194, 17.932], [3.992, 9.522, 24.216], [9.249, 10.017, 18.52], [9.24, 1.932, 23.096], [0.469, 0.662, 19.258], [2.043, 3.041, 17.41], [3.949, 0.772, 19.151], [4.0, 5.895, 21.896], [3.942, 6.735, 19.914], [2.239, 1.936, 23.078], [5.693, 7.496, 18.069], [2.229, 7.429, 21.699], [4.077, 6.207, 17.685], [4.003, 1.464, 21.079], [9.242, 2.065, 19.286], [6.03, 7.97, 13.377], [2.243, 3.036, 21.319], [5.75, 4.908, 22.393], [2.316, 7.541, 17.819], [0.479, 0.598, 22.923], [5.731, 7.428, 21.693], [3.99, 7.081, 23.636], [3.058, 8.49, 12.013], [0.486, 9.518, 24.224], [7.582, 6.566, 19.929], [7.44, 0.627, 19.222], [7.48, 9.521, 24.224], [2.208, 10.19, 18.443], [2.249, 4.906, 22.394], [0.49, 7.077, 23.643], [7.505, 3.964, 20.872], [7.505, 5.892, 21.896], [0.483, 3.984, 20.891], [8.809, 8.506, 13.443], [5.496, 2.894, 15.305], [5.739, 10.001, 22.364], [5.886, 2.879, 17.302], [0.492, 9.259, 20.14], [0.721, 6.184, 17.512], [9.255, 8.103, 19.766], [5.743, 3.023, 21.287], [2.236, 8.331, 23.504], [3.892, 2.017, 17.477], [0.579, 1.505, 17.353], [0.429, 1.443, 21.128], [9.243, 7.425, 21.698], [9.234, 9.995, 22.378], [2.238, 8.221, 19.759], [7.553, 7.485, 15.499], [8.987, 0.621, 13.862], [2.459, 4.935, 17.906], [10.218, 6.911, 14.281], [1.462, 9.861, 16.267], [5.92, 3.632, 12.858], [7.337, 10.005, 14.811], [5.148, 8.072, 11.364], [8.526, 3.078, 12.763], [8.73, 9.148, 16.552], [0.182, 8.073, 16.092], [5.821, 5.802, 14.141], [10.272, 4.679, 13.828], [10.527, 4.179, 17.587], [6.853, 1.33, 12.189], [7.306, 6.026, 17.768], [2.004, 3.028, 15.437], [2.901, 10.606, 12.776], [5.82, 2.177, 19.312], [7.708, 3.954, 17.293], [5.368, 4.688, 17.996]]}, "notes_on_the_results": {"known_limit": "Where our DFT code holds a lanthanide's 4f shell in the core, it uses pslibrary's PAW files with an added f projector. That projector was set by agreement with VASP, so a repeat in VASP isn't wholly independent. "}, "run_times": ["melt and quench of 2 cells with the learned potential PET-MAD, 64 runs (165 atoms): 3,005 to 5,240 s each on 4 vCPUs (AMD EPYC).", "r²SCAN relaxation in our DFT code, 128 runs (165 atoms): 149 to 958 s each on 16 vCPUs (AMD EPYC, Intel Xeon).", "HSE06 single point in our DFT code, 4 runs (165 atoms): 611 to 1,019 s each on 16 vCPUs (AMD EPYC, Intel Xeon)."]}